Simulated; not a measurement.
{"formula": "La2NiZn3Ga4", "space_group": "P-4m2", "property": "electric field gradients and quadrupole couplings", "method": {"name": "r²SCAN", "program": "our DFT code", "known_error": "In our tests on 74 crystals, 83 quadrupole couplings of various elements lay typically 10% from the measured ones, and within 25% four times in five, though small ones can be far off."}, "notes": ["The gradients are for atoms at rest. Vzz is the tensor's principal value of largest size. A coupling is the size of eQVzz/h, for the isotope's tabulated quadrupole moment Q (Stone, IAEA, INDC(NDS)-0833, 2021). A site's number counts its element's sites in the structure's order.", "The gradient at Ni is less sure than the known error says. In our repeats of gradients over 0.3 × 10²¹ V/m² that passed our other checks, our DFT code's and VASP's sizes differed by over a quarter at 17 of 48 sites of Ni and 12 of 44 of Ir, against 4% of all others."], "caution": "Some of these results are doubtful; see the notes after them.", "values": {"sites": {"La": {"Vzz_1e21_V_per_m2": 4.28, "asymmetry": 0.66, "isotope": "139La", "quadrupole_coupling_size_MHz": 21.3, "highest_NQR_line_MHz": 4.36}, "Ni": {"Vzz_1e21_V_per_m2": -0.65, "asymmetry": 0.0, "isotope": "61Ni", "quadrupole_coupling_size_MHz": 2.56, "highest_NQR_line_MHz": 1.28}, "Zn1": {"Vzz_1e21_V_per_m2": -1.45, "asymmetry": 0.0, "isotope": "67Zn", "quadrupole_coupling_size_MHz": 4.29, "highest_NQR_line_MHz": 1.29}, "Zn2": {"Vzz_1e21_V_per_m2": -0.33, "asymmetry": 0.81, "isotope": "67Zn", "quadrupole_coupling_size_MHz": 0.983, "highest_NQR_line_MHz": 0.268}, "Ga1": {"Vzz_1e21_V_per_m2": -7.53, "asymmetry": 0.0, "Vzz_axis": "along c", "isotope": "69Ga", "quadrupole_coupling_size_MHz": 31.1, "highest_NQR_line_MHz": 15.6}, "Ga2": {"Vzz_1e21_V_per_m2": -6.9, "asymmetry": 0.0, "Vzz_axis": "along c", "isotope": "69Ga", "quadrupole_coupling_size_MHz": 28.5, "highest_NQR_line_MHz": 14.3}, "Ga3": {"Vzz_1e21_V_per_m2": 2.39, "asymmetry": 0.96, "Vzz_axis": "along c (towards a neighbouring Zn)", "isotope": "69Ga", "quadrupole_coupling_size_MHz": 9.87, "highest_NQR_line_MHz": 5.64}}}, "structure": {"cell": {"a": 4.289, "c": 10.317}, "sites": [["La", "2g", 0, 0.5, 0.2412], ["Ni", "1a", 0, 0, 0], ["Zn", "1b", 0.5, 0.5, 0], ["Zn", "2g", 0, 0.5, 0.6377], ["Ga", "1c", 0.5, 0.5, 0.5], ["Ga", "1d", 0, 0, 0.5], ["Ga", "2g", 0, 0.5, 0.8809]], "relaxed_in": "r²SCAN", "starting_structure": "a calculated one from the Alexandria database"}, "ground_state": {"method": "r²SCAN", "program": "our DFT code", "energy_above_hull_meV_per_atom": 45, "magnetic_order": "none"}, "notes_on_the_results": {"notes": ["By Löwdin's projections, Ga1's p orbital along the axis of Vzz holds 1.04 electrons, and the two across it 0.79 each on average; Ga2's p orbital along the axis of Vzz holds 1.02 electrons, and the two across it 0.79 each on average; Ga3's p orbital along the axis of Vzz holds 0.95 electrons, and the two across it 0.96 each on average. These counts move charge from anions to cations, so they compare only between sites with like neighbours, and to about 0.03 electron. In our tests such counts followed large changes of a gradient, but not always those of about 10%.", "At La, Ni, Zn1 and Zn2, a coarser mesh of k-points may change the gradient by up to a quarter, or by 0.04 × 10²¹ V/m² where it is small.", "Where the asymmetry is near 1, Vzz's sign and axis say little."]}, "run_times": {"this_property": ["Our DFT code, r²SCAN single point with electric field gradients (10 atoms, 2,048 k-points): 35 s on 16 vCPUs (AMD EPYC).", "Our DFT code, r²SCAN single point with electric field gradients (10 atoms, 968 k-points): 56 s on 4 vCPUs (AMD EPYC).", "Our DFT code, r²SCAN single point (10 atoms, 486 k-points): 51 s on 4 vCPUs (AMD EPYC).", "Together these used 16 vCPU-minutes."]}}